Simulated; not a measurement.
{"formula": "C22H24N2O6S", "space_group": "P1", "property": "Bader charges", "method": {"name": "r²SCAN+rVV10, with Bader's analysis of the density", "program": "our DFT code", "known_error": "In our tests on over 100 crystals, our DFT code's and VASP's mean charges of an element differed by 0.01 e in the median, and by about 0.3 e at most, in perchlorates, where our DFT code's match a calculation with all the electrons."}, "notes": ["Sites are numbered by element in the order of the structure's list, and are given only where an element's atoms differ by 0.05 e or more.", "A Bader charge is not an oxidation state: in a salt it's usually smaller, and in an alloy it also counts how the atoms share the space.", "Our own script averages the atoms' charges, and gives any maximum of the density on a bond between two like atoms of a non-metal or metalloid to those atoms.", "The remaining notes are on the crystal's structure and ground state.", "In a crystal of molecules, the gap in r²SCAN+rVV10 was typically 35 to 45% narrower than by G₀W₀ in our tests."], "structure": {"cell": {"a": 7.707, "b": 7.958, "c": 8.722, "alpha": 103.64, "beta": 93.78, "gamma": 91.35}, "sites": [["C", "1a", 0, 0, 0], ["C", "1a", 0.0033, 0.1951, 0.0122], ["C", "1a", 0.0655, 0.8718, 0.2116], ["C", "1a", 0.1354, 0.9489, 0.1089], ["C", "1a", 0.1529, 0.8125, 0.3419], ["C", "1a", 0.157, 0.4648, 0.9892], ["C", "1a", 0.1725, 0.27, 0.9679], ["C", "1a", 0.2188, 0.1838, 0.8008], ["C", "1a", 0.3625, 0.4599, 0.4799], ["C", "1a", 0.3906, 0.2846, 0.4241], ["C", "1a", 0.4191, 0.7723, 0.4758], ["C", "1a", 0.4424, 0.5822, 0.414], ["C", "1a", 0.4991, 0.2305, 0.3022], ["C", "1a", 0.548, 0.5265, 0.2891], ["C", "1a", 0.5769, 0.3519, 0.2336], ["C", "1a", 0.6563, 0.5261, 0.8439], ["C", "1a", 0.697, 0.3696, 0.7474], ["C", "1a", 0.7115, 0.6802, 0.8089], ["C", "1a", 0.7959, 0.3728, 0.6207], ["C", "1a", 0.8081, 0.6809, 0.6792], ["C", "1a", 0.8524, 0.5246, 0.5843], ["C", "1a", 0.8728, 0.8453, 0.1816], ["H", "1a", 0.0142, 0.9309, 0.8769], ["H", "1a", 0.0546, 0.4934, 0.9069], ["H", "1a", 0.1117, 0.1894, 0.7135], ["H", "1a", 0.1243, 0.5243, 0.1094], ["H", "1a", 0.2498, 0.0482, 0.7882], ["H", "1a", 0.2727, 0.9754, 0.1039], ["H", "1a", 0.2785, 0.2503, 0.0511], ["H", "1a", 0.2783, 0.5275, 0.9693], ["H", "1a", 0.2779, 0.5023, 0.5752], ["H", "1a", 0.333, 0.2494, 0.7701], ["H", "1a", 0.3279, 0.1897, 0.4754], ["H", "1a", 0.3495, 0.7977, 0.5832], ["H", "1a", 0.5431, 0.8457, 0.4985], ["H", "1a", 0.5219, 0.0939, 0.26], ["H", "1a", 0.5789, 0.5297, 0.9437], ["H", "1a", 0.6075, 0.6225, 0.2369], ["H", "1a", 0.6605, 0.3091, 0.1377], ["H", "1a", 0.6544, 0.2472, 0.7687], ["H", "1a", 0.8029, 0.8979, 0.286], ["H", "1a", 0.8372, 0.7066, 0.14], ["H", "1a", 0.8451, 0.8008, 0.6492], ["H", "1a", 0.8945, 0.2215, 0.9354], ["H", "1a", 0.9274, 0.5215, 0.4835], ["H", "1a", 0.9798, 0.2593, 0.1342], ["O", "1a", 0.0748, 0.7413, 0.4273], ["O", "1a", 0.3254, 0.8448, 0.3576], ["O", "1a", 0.5287, 0.8414, 0.0317], ["O", "1a", 0.6408, 0.0034, 0.843], ["O", "1a", 0.7813, 0.0747, 0.5463], ["O", "1a", 0.9428, 0.2117, 0.4176], ["N", "1a", 0.8361, 0.9396, 0.0568], ["N", "1a", 0.8429, 0.2081, 0.5204], ["S", "1a", 0.6639, 0.8786, 0.937]], "relaxed_in": "r²SCAN+rVV10", "starting_structure": "a measured one from the Crystallography Open Database"}, "values": {"mean_charges_e": {"C": 0.12, "H": 0.05, "O": -1.02, "N": -0.49, "S": 3.23}, "charges_of_unlike_sites_e": {"C1": 0.33, "C2": 0.01, "C3": 0.0, "C4": -0.03, "C5": 1.63, "C6": -0.02, "C7": 0.07, "C8": -0.02, "C9": -0.03, "C10": -0.03, "C11": 0.43, "C12": -0.01, "C13": -0.05, "C14": -0.05, "C15": -0.05, "C16": 0.0, "C17": 0.01, "C18": -0.21, "C19": 0.21, "C20": 0.0, "C21": 0.03, "C22": 0.34, "H1": 0.04, "H2": -0.01, "H3": -0.01, "H4": 0.0, "H5": 0.0, "H6": 0.14, "H7": 0.01, "H8": 0.01, "H9": 0.05, "H10": 0.01, "H11": 0.06, "H12": 0.06, "H13": 0.08, "H14": 0.08, "H15": 0.1, "H16": 0.05, "H17": 0.05, "H18": 0.16, "H19": 0.09, "H20": 0.03, "H21": 0.12, "H22": 0.02, "H23": 0.16, "H24": 0.03, "O1": -1.23, "O2": -1.13, "O3": -1.38, "O4": -1.38, "O5": -0.49, "O6": -0.48, "N1": -1.35, "N2": 0.37}, "mean_basin_volumes_Å3": {"C": 9.8, "H": 6.6, "O": 17.2, "N": 9.1, "S": 5.5}}, "ground_state": {"method": "r²SCAN+rVV10", "program": "our DFT code", "energy_above_hull_meV_per_atom": 270, "magnetic_order": "none"}, "notes_on_the_results": {"notes": ["The basins leave out 3% of the cell, where the density is under 0.001 electrons per bohr³."]}, "run_times": {"this_property": ["Our DFT code, r²SCAN+rVV10 single point with Bader charges (55 atoms, 90 k-points): 47 s on 16 vCPUs (AMD EPYC)."]}}